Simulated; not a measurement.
{"formula": "CsSbPo2", "space_group": "P2_1/c", "property": "point defect", "of": {"defect": "Al on Sb's site"}, "method": {"name": "r²SCAN+rVV10 supercell at one k-point, searched from several starting structures in PBEsol, corrected for its size, and set against HSE06's band edges", "program": "VASP 6.6.1, with our DFT code for the band edges and the permittivity, and pydefect 0.10.1 for the correction", "known_error": "This sort of defect wasn't checked systematically, but donors' levels deeper than 0.1 eV were 0.4 eV from measured ones on average, and anion vacancies' 0.6 eV; formation energies were 0.5 eV off for Schottky and Frenkel pairs, nearly all in halides, and a like calculation of neutral oxygen vacancies was 0.8 eV off."}, "notes": ["Charges from +2 to −2 were calculated, in a supercell of 48 atoms whose images lie 11.1 Å apart. There, at one mean-value k-point, away from Γ, VASP relaxed 15 defect structures with PBEsol, and then, with r²SCAN+rVV10, the best at each charge that the defect held. A relaxation stops, often at its first step in the second functional, once it is predicted to gain under 4 meV more in the first or 8 meV in the second, and that gain is counted. One that runs out of steps may have up to 50 meV left. The size correction (after Kumagai and Oba) uses a static permittivity of 10 to 34 by axis.", "This Al has no valence electron left to give once the defect's charge is 0, so at +2 the further holes are on the host's atoms. Only the nearest neighbours are listed, so longer bonds may be left out.", "The remaining notes are on the crystal's structure and ground state.", "Rough estimates, from structures that learned potentials relaxed, put some other structures of this formula higher, and DFT didn't calculate them.", "Nearly all the compounds of Po from which the hull is built are copies of like elements' compounds, so a missing competing phase is likelier than usual.", "The ground state's band edges weren't searched for again with spin–orbit coupling, so its gap with that may be too wide. The ground state's two gaps alone don't show whether spin–orbit coupling has inverted the bands.", "Without spin–orbit coupling, the gap in r²SCAN+rVV10 of a compound of Pb, Bi or Po can be far wider than the real one, as it is in PbTe and Bi₂Te₃.", "With spin–orbit coupling a gap in r²SCAN+rVV10 is usually too narrow, unless the bands are inverted, so it needn't be nearer the real one than the gap without."], "caution": "Some of these results are doubtful; see the notes after them.", "values": {"host_band_gap_eV": 0.75, "stable_charges": [2, 0], "transition_levels": [{"charges": "+2/0", "above_valence_band_eV": 0.21, "below_conduction_band_eV": 0.54}], "formation_energy_with_fermi_level_at_valence_band_top_eV": {"+2": 0.04, "+1": 0.56, "0": 0.46, "-1": 1.48, "-2": 2.31}, "formation_energy_with_fermi_level_in_mid_gap_eV": 0.46, "growth_for_these_energies": {"favours_the_defect": "most", "chemical_potentials_from_elements_at_0_K_eV": {"Al": -0.96, "Sb": 0.0}, "in_equilibrium_with": ["the phases into which the crystal would decompose, in its place", "elemental Sb", "solid Cs₂Po₃ (structure by analogy)", "solid Cs₂Po₅ (structure by analogy)", "solid CsAlPo₂ (structure by analogy)"]}, "capture_of_a_carrier": {"charge_before": 1, "captures": "hole", "zero_phonon_line_eV": 0.52, "relaxation_energy_eV": 0.44, "mean_phonon_energy_meV": 3, "huang_rhys_factor": 170.5, "classical_barrier_to_nonradiative_capture_eV": 0.0, "emission_peak_if_radiative_eV": null, "emission_width_at_300_K_eV": null}}, "structure": {"cell": {"a": 7.769, "b": 11.117, "c": 8.245, "beta": 103.47}, "sites": [["Cs", "4e", 0.1905, 0.0479, 0.2784], ["Sb", "4e", 0.4099, 0.6716, 0.3715], ["Po", "4e", 0.1449, 0.7564, 0.5354], ["Po", "4e", 0.3229, 0.0782, 0.7883]], "relaxed_in": "r²SCAN+rVV10", "starting_structure": "a guess, made by putting other elements into another crystal's structure, with its cell estimated from like compounds, by learned potentials and a fit to DFT's volumes"}, "ground_state": {"method": "r²SCAN+rVV10", "program": "our DFT code", "energy_above_hull_meV_per_atom": 20, "magnetic_order": "none"}, "notes_on_the_results": {"notes": ["Aligned by the mean electrostatic potential, HSE06's valence-band top lies 0.17 eV below r²SCAN+rVV10's, and its conduction-band bottom 0.10 eV above r²SCAN+rVV10's, whose gap is 0.48 eV with the supercell's settings. These values leave out spin–orbit coupling, which narrows the ground state's gap by 0.19 eV. Unless it is said below, a deep level stays put while those edges move, so its depth changes by that edge's shift.", "The level (+2/0) takes more than one electron at once (negative U), and there the charge +1 lies 0.31 eV higher. No negative state was found to be stable in the gap (though the crossing (0/−1) lies only 0.27 eV inside the conduction band).", "At a charge of 0, it has 4 Po at 2.66 to 2.82 Å, where Sb had 4 Po at 2.87 to 3.25 Å, and lies 0.9 Å off the site, and one Po atom has moved 1.3 Å towards the defect's site. At a charge of +2, it has 4 Po at 2.66 to 2.85 Å, where Sb had 4 Po at 2.87 to 3.25 Å, and lies 1.1 Å off the site, and 2 Po atoms have moved 1.0 to 1.1 Å towards the defect's site, and two Po have formed a bond of 3.04 Å.", "At a charge of −2 it or the atoms near it can rearrange, but the best such structure that was found misses being stable by 0.36 eV where it comes nearest: it has 5 Po at 2.72 to 3.20 Å, where Sb had 4 Po at 2.87 to 3.25 Å, and one Po atom has moved 1.3 Å towards the defect's site.", "These energies put the crystal 20 meV per atom above its competing phases of other formulas, which is within the functional's error, so it is taken as level with them, which narrows the chemical potentials' range or fixes them.", "At a charge of +1 the defect can capture a hole from the valence-band top, which frees 0.52 eV. The atoms then move, by 28.6 amu^½ Å in mass-weighted distance, and give 0.44 eV to phonons, so the emission peaks at 0.08 eV. Of that relaxation, 0.04 eV is the correction for the cell's size, mostly for the ions' polarisation beyond it. The motion and its forces are only those within the cell. By the forces that set off that motion, the phonons' mean energy is 3 meV, and so the Huang–Rhys factor is 171. That makes the band 0.08 eV wide at half its height in the cold, and 0.36 eV at 300 K. The two states' parabolas cross 0.00 eV up, which is the classical barrier to capture without light. Any error in HSE06's gap passes into these energies. This capture is at the level (+2/+1), 0.52 eV above the valence-band top and 0.23 eV below the conduction-band bottom. That isn't among the levels above, since the state at a charge of +1 misses being stable by 0.31 eV where it comes nearest. In that state, with one unpaired electron, it has 4 Po at 2.65 to 2.79 Å, where Sb had 4 Po at 2.87 to 3.25 Å, and lies 1.0 Å off the site, and one Po atom has moved 1.5 Å off its site. Stiff modes rule the phonons' mean energy, so the Huang–Rhys factor is a lower bound. By these energies so much of what the capture frees goes to phonons that it would hardly give light, so its peak and width are only for information. In our tests in GaN, this method's emission peaks were 0.15 to 0.9 eV too low.", "At a charge of +2 at least one starting structure didn't settle, or rearranged the whole cell, and is left out. That near the valence-band top, and at so high a charge, (+2/0) may not lie in the gap at all, given the error of the correction for the cell's size."]}, "run_times": {"this_property": ["Our DFT code, r²SCAN single point (16 atoms, 12 k-points): 47 s on 4 vCPUs (Intel Xeon).", "Our DFT code, r²SCAN single point (16 atoms, 60 k-points): 35 s on 16 vCPUs (Intel Xeon).", "Our DFT code, r²SCAN single point with band energies, 3 runs (16 atoms, 45 k-points): from 19 s (bands at 4 k-points) to 62 s (bands at 100 k-points) on 16 vCPUs (Intel Xeon), summing to 2.1 min.", "Our DFT code, HSE06 single point with band energies (16 atoms, 20 k-points, bands at 5 k-points): 4.0 min on 32 vCPUs (AMD EPYC).", "Our DFT code, r²SCAN DFPT Γ-point phonons, permittivity and Born charges with their ground state (16 atoms, 60 k-points): 2.4 h on 16 vCPUs (Intel Xeon).", "pydefect, finite-size charge corrections, 18 runs: 2 to 4 s each on 4 vCPUs (AMD EPYC), summing to 50 s.", "Its runs, timed or not, include those on the perfect crystal, and any on an element, but not those behind its hull of competing phases."]}}